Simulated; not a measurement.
{"formula": "Cu3(AsO4)2", "space_group": "P2_1/c", "property": "altermagnetism and spin splitting", "method": {"name": "r²SCAN+U (U = 3 eV on Cu)", "program": "dft", "known_error": "Its classing of a given order agreed with a second analysis for all 137 antiferromagnets in our tests, so it is as sure as the calculated order and structure."}, "notes": ["These values belong to the calculated collinear order, which may well not be the real one, and another order would have others.", "In the calculated order, spins are opposed in all of the Cu1–Cu2 pairs at 3.04 Å and in none of the Cu1–Cu3 pairs at 3.09 Å. An element's sites are numbered as they come in the structure. The real crystal's pattern can be another.", "The remaining notes are on the crystal's structure and ground state.", "In our tests on ten oxides and oxychlorides of divalent Cu, the gap in r²SCAN with a U missed measured ones by 0.4 eV on average, and was from 1.0 too narrow to 0.4 too wide.", "r²SCAN+U can choose the wrong magnetic order, or give one to a crystal that really has none."], "caution": "The crystal's structure or ground state is in some doubt; see the notes after the results.", "structure": {"cell": {"a": 6.314, "b": 8.663, "c": 11.347, "beta": 92.62}, "sites": [["Cu", "4e", 0.0911, 0.1917, 0.069], ["Cu", "4e", 0.24, 0.6596, 0.6325], ["Cu", "4e", 0.3814, 0.0271, 0.6202], ["As", "4e", 0.1043, 0.0627, 0.3494], ["As", "4e", 0.4162, 0.6162, 0.3676], ["O", "4e", 0.0433, 0.2448, 0.3942], ["O", "4e", 0.0837, 0.0673, 0.6181], ["O", "4e", 0.13, 0.0518, 0.2018], ["O", "4e", 0.205, 0.6356, 0.4541], ["O", "4e", 0.3293, 0.5015, 0.9179], ["O", "4e", 0.3428, 0.657, 0.2244], ["O", "4e", 0.3939, 0.2423, 0.0825], ["O", "4e", 0.484, 0.0702, 0.8669]], "relaxed_in": "r²SCAN+U (U = 3 eV on Cu)", "starting_structure": "a measured one from the Crystallography Open Database"}, "values": {"is_altermagnet": false, "largest_spin_moment_within_a_sphere_μB": 0.74, "best_other_order_less_best_altermagnet_meV_per_magnetic_atom": -2.2}, "ground_state": {"method": "r²SCAN+U", "program": "dft", "energy_above_hull_meV_per_atom": 0, "magnetic_order": "antiferromagnetic"}, "notes_on_the_results": {"notes": ["It isn't an altermagnet, since a translation takes one spin's atoms to the other's, which makes the two spins' bands the same at every k-point. Of the orders that were searched, the best altermagnet lies 2.2 meV per Cu higher. That compares the best order of each sort on the structure and k-points of the search's rougher runs, and so leaves out what each gains by relaxing.", "The remaining notes are on the crystal's structure and ground state.", "In rougher runs, whose k-points may differ, another magnetic order lies only 2.9 meV per Cu above the one that is given, and has a gap in r²SCAN+U that is about 0.3 eV narrower."]}}